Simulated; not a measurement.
{"formula": "LiPu4O12", "space_group": "P-1", "property": "relaxed structure and formation energy", "method": {"name": "r²SCAN+U (U = 1 eV on Pu)", "program": "dft", "known_error": "On 18 oxides and halides of Np and Pu in our tests, each left out of the fit of its elements' energies, it missed measured formation enthalpies by 0.04 eV per atom on average, but, partly against estimated enthalpies, it put some halides 0.05 to 0.27 too low."}, "notes": ["A learned potential took the relaxation's first steps, and DFT finished it. No distortion of lower symmetry was looked for, except any that an order of spins or orbitals brings, so the crystal may be unstable against one.", "The values with spin–orbit coupling rest on a further run, with no atom moved and the spins started along c. All the others leave it out.", "The hull is built from a list of measured and predicted phases of these elements, in the same method. Most of those were relaxed by a learned potential and then loosely by DFT, which in a few left the potential's cell as it was.", "The energies of the metals with a U, and of O₂, F₂ and Cl₂, each have a shift that is fitted to measured formation enthalpies.", "The density takes Pu's mass number as 244.", "A label such as Pu1 counts that element's sites, in the structure's order.", "The formation energy is relative to bcc Li, Pu's fitted energy and O₂'s fitted energy.", "Our list of phases has no other structure of this formula, so none was compared.", "The moments on plutonium are the spins alone, without the orbital moment, which opposes the spin and is usually as large or larger. The real moments on plutonium, and their order, may be quite different, or they may vanish.", "Plutonium has no stable isotope, so this crystal is radioactive.", "Its gap is called direct or indirect in the zone of the magnetic cell, which is twice as large as the crystal's primitive cell and folds its bands.", "The formation energy isn't corrected for spin–orbit coupling.", "In our tests on NpO₂ and PuO₂, the gap in r²SCAN+U was 0.9 to 1.4 eV too narrow (against the measured gaps in McCleskey et al., J. Appl. Phys. 113, 013515, 2013).", "With spin–orbit coupling a gap in r²SCAN+U is usually too narrow, so it needn't be nearer the real one than the gap without.", "r²SCAN+U can choose the wrong magnetic order, or give one to a crystal that really has none.", "With a U, an order of the f orbitals can distort a crystal far more than it really does."], "caution": "Some of these results are doubtful; see the notes after them.", "structure": {"cell": {"a": 6.715, "b": 7.044, "c": 7.059, "alpha": 110.18, "beta": 108.71, "gamma": 107.96}, "sites": [["Li", "1a", 0, 0, 0], ["Pu", "1b", 0, 0, 0.5], ["Pu", "1c", 0, 0.5, 0], ["Pu", "1d", 0.5, 0, 0], ["Pu", "1h", 0.5, 0.5, 0.5], ["O", "2i", 0.0229, 0.7451, 0.3367], ["O", "2i", 0.1674, 0.3875, 0.153], ["O", "2i", 0.1946, 0.002, 0.8397], ["O", "2i", 0.3197, 0.2192, 0.4678], ["O", "2i", 0.3499, 0.8165, 0.1057], ["O", "2i", 0.3864, 0.6435, 0.6785]], "relaxed_in": "r²SCAN+U (U = 1 eV on Pu)", "before_relaxation": {"source": "a calculated one from the Alexandria database", "space_group": "Immm", "cell": {"a": 8.008, "b": 8.082, "c": 8.09}, "sites": [["Li", "2a", 0, 0, 0], ["Pu", "8k", 0.25, 0.25, 0.25], ["O", "8l", 0, 0.1903, 0.1939], ["O", "8m", 0.2961, 0, 0.2711], ["O", "8n", 0.2987, 0.2341, 0]]}}, "values": {"formation_energy_eV_per_atom": -2.59, "energy_above_hull_meV_per_atom": 164, "band_gap_eV": 1.34, "gap_is_direct": false, "least_direct_gap_eV": 1.35, "density_g_per_cm3": 7.45, "volume_Å3_per_atom": 15.4, "magnetic_order": "antiferromagnetic", "kind_of_order_is_decided_in_this_method": true, "net_moment_μB_per_formula_unit": 0.0, "band_gap_with_spin_orbit_eV": 0.94, "dimensions_of_bonding": 3, "is_polar": false, "nearest_neighbours_Å": {"Pu–O": 1.85, "Li–O": 1.98}, "neighbours": {"Li": "6 O (2 at 1.98, 2 at 2.28 and 2 at 2.79 Å, the nearest two 180° apart) [2 more O at 3.03 Å]", "Pu1 and Pu2": "6 O (2 at 1.85 and 4 at 2.33 to 2.36 Å, the nearest two 180° apart) [PuO₆ octahedron, uneven bonds, angles 78 to 102°]", "Pu3": "6 O (2 at 1.89, 2 at 2.01 and 2 at 2.41 Å) [PuO₆ octahedron, uneven bonds, angles 86 to 94°]", "Pu4": "6 O (2 at 1.85, 2 at 1.86 and 2 at 2.38 Å) [PuO₆ octahedron, uneven bonds, angles 86 to 94°]", "O1, O5 and O6": "2 Pu (1 at 1.85 to 1.89 and 1 at 2.33 to 2.41 Å) (143 to 149° apart)", "O2": "2 Pu at 1.85 and 2.38 Å and 1 Li at 2.28 Å", "O3": "1 Li at 1.98 Å and 2 Pu at 2.01 and 2.33 Å", "O4": "2 Pu at 1.86 and 2.36 Å (147° apart) and 1 Li at 2.79 Å"}, "shortest_distances_of_other_pairs_Å": {"Li–Pu": 3.36}, "lowest_mixture_of_other_formulas": [{"formula": "PuO2", "space_group": "Fm-3m", "share_of_atoms": 0.671, "formation_energy_eV_per_atom": -3.613, "structure_is_from": "the Materials Project"}, {"formula": "O2", "share_of_atoms": 0.188}, {"formula": "Li5PuO6", "space_group": "C2/m", "share_of_atoms": 0.141, "formation_energy_eV_per_atom": -2.348, "structure_is_from": "Alexandria"}], "energy_above_that_mixture_meV_per_atom": 164}, "notes_on_the_results": {"notes": ["The crystal's relaxation began in space group Immm with 17 atoms in the primitive cell, and didn't keep that symmetry.", "Through its 6 O, Li shares edges with 4 Pu, and corners with 4 Pu. Through their 6 O, Pu1 and Pu4 each share edges with 2 Li, and corners with 6 Pu (Pu–O–Pu 136 to 149°). Through their 6 O, Pu2 and Pu3 each share corners with 2 Li and 6 Pu (Pu–O–Pu 136 to 149°).", "Occupations of the f shells' natural orbitals, out of 1 for each spin, with U = 1 eV on Pu: Pu1, majority 0.99, 0.98 × 2, 0.60, 0.27, 0.24, 0.08 and minority 0.39, 0.17, 0.16, 0.06, 0.04, 0.02, 0.00; Pu4, majority 0.99, 0.60, 0.58, 0.27, 0.25, 0.22 × 2 and minority 0.52, 0.49, 0.25, 0.23, 0.20, 0.18, 0.00; Pu3, majority 0.99, 0.98, 0.57, 0.46, 0.27, 0.19, 0.16 and minority 0.40, 0.32, 0.19, 0.14, 0.13, 0.08, 0.00; Pu2, majority 0.99 × 2, 0.98, 0.61, 0.26, 0.24, 0.07 and minority 0.40, 0.17, 0.16, 0.05, 0.04, 0.02, 0.00. These 5f orbitals are found without spin–orbit coupling, which would mix them, so the real states are combinations of them.", "The electrons with a U may settle in several states, and this is the lowest that a search found in this cell. The orbitals with a U have less symmetry than the starting structure, and the atoms were free to follow.", "Its band edges weren't searched for again with spin–orbit coupling, so its gap with that may be too wide."]}, "run_times": {"relaxation_and_ground_state": ["The learned potential PET-OMat, first guess at the structure, which DFT may not use (17 atoms): 13 s on 4 vCPUs (AMD EPYC).", "r²SCAN+U single point, 7 runs (17 atoms): from 48 s to 1.8 min (both of those: 32 k-points, spin-polarised) on 4 vCPUs, summing to 7.9 min.", "r²SCAN+U single point, 47 runs (spin-polarised): from 11 s (17 atoms, 48 k-points, light settings) to 4.4 min (34 atoms, 144 k-points) on 16 vCPUs, summing to 73 min.", "r²SCAN+U single point, 2 runs (spin-polarised): 10 min (68 atoms, 72 k-points) and 30 min (34 atoms, 144 k-points) on 32 vCPUs (Intel Xeon).", "r²SCAN+U search for the lowest filling of the orbitals, 3 runs (spin-polarised, light settings): from 3.5 min (17 atoms, 12 k-points) to 13 min (34 atoms, 6 k-points) on 4 vCPUs, summing to 21 min.", "r²SCAN+U relaxation, with its SCF unconverged, 2 runs (spin-polarised): 15 min (34 atoms, 144 k-points) and 22 min (17 atoms, 72 k-points, 16 steps) on 16 vCPUs (Intel Xeon).", "r²SCAN+U relaxation, 3 runs (spin-polarised): from 9.9 min (17 atoms, 80 k-points, 12 steps) to 59 min (17 atoms, 72 k-points, 19 steps) on 16 vCPUs (Intel Xeon), summing to 2.0 h.", "r²SCAN+U relaxation (34 atoms, 144 k-points, spin-polarised, 14 steps): 3.2 h on 32 vCPUs (Intel Xeon).", "r²SCAN+U single point, with its SCF unconverged (34 atoms, 144 k-points, spin-polarised): 4.3 min on 16 vCPUs (AMD EPYC).", "r²SCAN+U single point with band energies, 3 runs (34 atoms, spin-polarised): from 32 s (16 k-points, bands at 13 k-points) to 8.1 min (144 k-points, bands at 89 k-points) on 16 vCPUs, summing to 11 min.", "r²SCAN+U+SOC single point with band energies (34 atoms, 16 k-points, bands at 13 k-points): 23 min on 16 vCPUs (Intel Xeon).", "Together these used 196 vCPU-hours."]}}